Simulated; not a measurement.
{"formula": "Na3BiHg2O6", "space_group": "C2/m", "property": "band gap", "method": {"name": "HSE06, without phonons or spin–orbit coupling, but for the values that name the coupling", "program": "dft", "known_error": "In our tests on 150 semiconductors to which it gave 1 to 4 eV, HSE06 missed the measured gap by 0.3 eV on average, and was up to about 1 eV too narrow in ionic ones."}, "notes": ["The change that spin–orbit coupling makes to the gap is from HSE06 made self-consistent with it.", "Coordinates of k are in the reciprocal axes of the conventional cell."], "values": {"band_gap_eV": 1.37, "gap_type": "indirect", "valence_top_at": "zone-boundary point k = (0, 0, 0.5)", "conduction_bottom_at": "Γ", "least_direct_gap_eV": 1.45, "least_direct_gap_at": "Γ", "band_gap_with_spin_orbit_eV": 1.35, "least_direct_gap_with_spin_orbit_eV": 1.43}, "structure": {"cell": {"a": 5.982, "b": 10.066, "c": 5.856, "beta": 112.16}, "sites": [["Na", "2a", 0, 0, 0], ["Na", "4g", 0, 0.3279, 0], ["Bi", "2d", 0, 0.5, 0.5], ["Hg", "4h", 0, 0.1679, 0.5], ["O", "4i", 0.2741, 0, 0.7104], ["O", "8j", 0.2194, 0.3496, 0.7349]], "relaxed_in": "r²SCAN", "starting_structure": "a calculated one from the Alexandria database"}, "ground_state": {"method": "r²SCAN", "program": "dft", "energy_above_hull_meV_per_atom": 33, "band_gap_eV": 0.54, "band_gap_with_spin_orbit_eV": 0.51, "magnetic_order": "none"}, "notes_on_the_results": {"notes": ["The coupling changes the ground state's gap by at most a third, and on average narrows its direct gaps by under a third of the least one, so the bands are taken not to be inverted by it."]}, "run_times": {"this_property": ["HSE06 single point with band energies, 2 runs (12 atoms): 20 s (4×4×4 k-mesh, bands at 2 k-points) and 33 s (100 k-points, bands at 6 k-points) on 16 vCPUs (Intel Xeon).", "HSE06+SOC single point with band energies (12 atoms, 4×4×4 k-mesh, bands at 1 k-point): 2.1 min on 16 vCPUs (Intel Xeon).", "Together these used 48 vCPU-minutes."]}}